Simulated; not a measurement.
{"formula": "ScNbO4", "space_group": "P2/c", "property": "point defect", "of": {"defect": "Ti on Nb's site"}, "method": {"name": "r²SCAN supercell at one k-point, searched from several starting structures in PBEsol, relaxed in VASP, given its energies by single points in our DFT code, corrected for its size, and set against HSE06's band edges, with VASP's changes of energy in a larger supercell of 240 atoms", "program": "VASP 6.6.1 for the supercells' structures, with our DFT code for their energies, our DFT code for the band edges and the permittivity, and pydefect 0.10.1 for the correction", "known_error": "Twenty-four acceptors' levels were 0.26 eV from measured ones on average, and mostly too deep; formation energies were 0.5 eV off for Schottky and Frenkel pairs, nearly all in halides, and a like calculation of neutral oxygen vacancies was 0.8 eV off; those tests had no larger supercell, with which 21 acceptors' error fell from 0.22 to 0.16 eV. All those tests but the oxygen vacancies' had VASP's energies for the supercells, and not our DFT code's. The cells weren't relaxed again in our DFT code, which would usually change the energies only slightly. A capture's relaxation and emission peak are more sensitive to that."}, "notes": ["Charges from +3 to −1 were calculated, in a supercell of 96 atoms whose images lie 11.2 Å apart. There, at one mean-value k-point, away from Γ, VASP relaxed 39 defect structures with PBEsol, and then, with r²SCAN, the best at each charge that the defect held. A relaxation stops, often at its first step in the second functional, once it is predicted to gain under 4 meV more in the first or 8 meV in the second, and that gain is counted. One that runs out of steps may have up to 50 meV left. The size correction (after Kumagai and Oba) uses a static permittivity of 19 to 32 by axis.", "Where Ti has a partly filled d or f shell, its levels are less sure, since r²SCAN misplaces such a shell.", "The remaining notes are on the crystal's structure and ground state.", "In a wide-gap oxide of Ti, V, Nb, Ta, Mo or W, the gap in r²SCAN is typically 0 to 15% below the measured edge of absorption, by our tests."], "values": {"host_band_gap_eV": 5.13, "stable_charges": [3, 1, -1], "further_charges_may_be_stable": true, "transition_levels": [{"charges": "+3/+1", "above_valence_band_eV": 0.83, "below_conduction_band_eV": 4.3}, {"charges": "+1/-1", "above_valence_band_eV": 1.12, "below_conduction_band_eV": 4.0}], "formation_energy_with_fermi_level_at_valence_band_top_eV": {"+3": -1.03, "+2": -0.17, "+1": 0.62, "0": 1.86, "-1": 2.87}, "formation_energy_with_fermi_level_in_mid_gap_eV": 0.31, "growth_for_these_energies": {"favours_the_defect": "most", "chemical_potentials_from_elements_at_0_K_eV": {"Ti": -7.78, "Nb": -7.75}, "in_equilibrium_with": ["O₂ gas at 1000 K and 1 bar", "solid TiO₂ from the Materials Project", "solid Sc₂TiO₅ from the Materials Project"]}, "capture_of_a_carrier": {"charge_before": 0, "captures": "electron", "zero_phonon_line_eV": 4.12, "relaxation_energy_eV": 1.17, "mean_phonon_energy_meV": 56, "huang_rhys_factor": 21.1, "classical_barrier_to_nonradiative_capture_eV": 1.84, "emission_peak_if_radiative_eV": 2.94, "emission_width_at_300_K_eV": 0.68}}, "structure": {"cell": {"a": 4.821, "b": 5.689, "c": 5.093, "beta": 91.08}, "sites": [["Sc", "2e", 0, 0.1824, 0.25], ["Nb", "2f", 0.5, 0.6838, 0.25], ["O", "4g", 0.236, 0.1144, 0.5928], ["O", "4g", 0.2815, 0.3937, 0.0621]], "relaxed_in": "r²SCAN", "starting_structure": "a calculated one from the Materials Project"}, "ground_state": {"method": "r²SCAN", "program": "our DFT code", "energy_above_hull_meV_per_atom": 0, "magnetic_order": "none"}, "notes_on_the_results": {"notes": ["Aligned by the mean electrostatic potential, HSE06's valence-band top lies 0.71 eV below r²SCAN's, and its conduction-band bottom 0.47 eV above r²SCAN's, whose gap is 3.95 eV with the supercell's settings. Unless it is said below, a deep level stays put while those edges move, so its depth changes by that edge's shift.", "The formation energies and levels are from single points in our DFT code with r²SCAN, at the same k-point, on the structures that VASP relaxed: the perfect cell's and the defect's at charges of +3, +2, +1, 0 and −1. The elements' energies are our DFT code's too, as the chemical potentials are. The structures, the spins, the orbitals that decide which states count, the changes in the larger supercell and the relaxation that follows a capture are VASP's. So are r²SCAN's own gap and band edges above, and the energy by which the perfect crystal traps a carrier, which therefore compares only roughly with the energies here.", "With r²SCAN, VASP also relaxed the states that are stable or nearly so in a larger supercell, of 240 atoms whose images lie 15.4 Å apart, and corrected them likewise. That changed their energies by +0.04 eV at +3, −0.04 eV at +2, −0.03 eV at +1, 0.00 eV at 0 and 0.00 eV at −1. The results include those changes, while the structures, the relaxation that follows a capture and any other state's energy are the first cell's. Counting from the valence-band top, the first cell alone gave (+3/+1) at 0.86 eV; (+1/−1) at 1.11 eV.", "The level (+3/+1) takes more than one electron at once, but there the charge +2 lies 0.04 eV higher, so near that a negative U isn't shown. The level (+1/−1) takes more than one electron at once (negative U), and there the charge 0 lies 0.11 eV higher.", "At a charge of −1, it has 6 O at 1.85 to 2.17 Å, where Nb had 6 O at 1.88 to 2.17 Å. At a charge of +1, it has 6 O at 1.79 to 2.28 Å, where Nb had 6 O at 1.88 to 2.17 Å, and lies 0.4 Å off the site, and one O atom has moved 1.1 Å off its site, and two O have formed a bond of 1.48 Å. At a charge of +3, it has 5 O at 1.81 to 2.09 Å, where Nb had 6 O at 1.88 to 2.17 Å (of which 1 O is now 2.23 Å away), and lies 0.5 Å off the site, and one O atom has moved 1.7 Å off its site, and two O have formed a bond of 1.46 Å.", "At a charge of 0 the defect can capture an electron from the conduction-band bottom, which frees 4.12 eV. The atoms then move, by 2.2 amu^½ Å in mass-weighted distance, and give 1.17 eV to phonons, so the emission peaks at 2.94 eV. Of that relaxation, 0.30 eV is the correction for the cell's size, mostly for the ions' polarisation beyond it. The motion and its forces are only those within the cell. By the forces that set off that motion, the phonons' mean energy is 56 meV, and so the Huang–Rhys factor is 21. That makes the band 0.60 eV wide at half its height in the cold, and 0.68 eV at 300 K. The two states' parabolas cross 1.8 eV up, which is the classical barrier to capture without light. Any error in HSE06's gap passes into these energies. This capture is at the level (0/−1), 1.01 eV above the valence-band top and 4.12 eV below the conduction-band bottom. That isn't among the levels above, since the state at a charge of 0 misses being stable by 0.11 eV where it comes nearest. In that state, with one unpaired electron and 69% of the atoms' spin on one O, it has 6 O at 1.83 to 2.15 Å, where Nb had 6 O at 1.88 to 2.17 Å. Stiff modes rule the phonons' mean energy, so the Huang–Rhys factor is a lower bound. This isn't the light of a transition within Ti's own d or f shells, which wasn't calculated. The electron is taken from its band's edge, though by this method it first traps itself in this crystal, by 0.40 eV, which would lower the zero-phonon line by as much. In our tests in GaN, this method's emission peaks were 0.15 to 0.9 eV too low.", "O₂ is taken as no richer than at 1000 K and 1 bar, and all else is at 0 K. With the Fermi level less than 0.34 eV above the valence-band top, or less than 2.26 eV below the conduction-band bottom, its energy is below zero, so it would form until it had pushed the Fermi level back.", "This Ti has no valence electron left to give once the defect's charge is −1, so at +1 and +3 the further holes are on the host's atoms. Only the nearest neighbours are listed, so longer bonds may be left out. In such a compound of Nb, HSE06's gap may be too wide as well as too narrow, and the levels' depths err with it. The edges' error also passes into the formation energies of charged states, and of those with a shallow or localised carrier."]}, "run_times": {"this_property": ["Our DFT code, r²SCAN single point, 7 runs: from 7 s (12 atoms, 72 k-points) to 2.7 min (96 atoms, 1 k-point, spin-polarised) on 4 vCPUs, summing to 9.1 min.", "Our DFT code, HSE06 single point with band energies (12 atoms, 40 k-points, bands at 12 k-points): 70 s on 16 vCPUs (AMD EPYC).", "Our DFT code, r²SCAN single point with band energies (12 atoms, 144 k-points, bands at 4 k-points): 11 s on 4 vCPUs (AMD EPYC).", "Our DFT code, r²SCAN DFPT Γ-point phonons, permittivity and Born charges with their ground state (12 atoms, 72 k-points, further k-points of its own for the field's response): 17 s on 16 vCPUs (AMD EPYC).", "pydefect, finite-size charge corrections, 45 runs: 2 to 3 s each on 4 vCPUs, summing to 1.8 min.", "Its runs, timed or not, include those on the perfect crystal, and any on an element, but not those behind its hull of competing phases."]}}